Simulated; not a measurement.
{"formula": "AgCoF4", "space_group": "P2_1/c", "property": "refractive index and optical absorption", "method": {"name": "r²SCAN+U by independent particles, moved to HSE06's gap, without excitons, local fields, phonons or spin–orbit coupling", "program": "dft", "known_error": "We have no test on magnets, and in our tests on 54 other crystals with direct gaps over 1.2 eV, it missed the refractive index measured below the gap by 3% on average."}, "notes": ["The onsets share the error of HSE06's gap. In our tests on 44 magnetic insulators of 3d metals, HSE06 missed the measured gap, mostly an edge of absorption, by 0.7 eV on average, and was usually too wide.", "Coordinates of k are in the reciprocal axes of the conventional cell.", "The remaining notes are on the crystal's structure and ground state.", "In our tests on five chlorides and bromides, the gap in r²SCAN with a U was up to 1.5 eV too narrow. We have tested no fluoride, whose gap may be several eV too narrow.", "r²SCAN+U can choose the wrong magnetic order, or give one to a crystal that really has none."], "caution": "Some of these results are doubtful; see the notes after them.", "structure": {"cell": {"a": 5.602, "b": 5.095, "c": 5.339, "beta": 97.43}, "sites": [["Ag", "2a", 0, 0, 0], ["Co", "2d", 0.5, 0, 0.5], ["F", "4e", 0.1949, 0.1309, 0.4098], ["F", "4e", 0.3909, 0.6904, 0.2875]], "relaxed_in": "r²SCAN+U (U = 2.3 eV on Co)", "starting_structure": "a guess, made by putting other elements into another crystal's structure, and relaxing or resizing it with learned potentials"}, "values": {"refractive_index_at_long_wavelengths": 2.06, "electronic_permittivity": 4.31, "refractive_index_at_589_nm": 3.37, "refractive_index_at_589_nm_by_polarisation": {"at 3° from a": 4.06, "nearly perpendicular to the ab plane": 2.42, "along b": 3.64}, "birefringence_at_long_wavelengths": 0.566, "birefringence_at_589_nm": 1.635, "abbe_number": null, "onset_of_direct_absorption_at_1_per_μm_eV": 1.93, "onset_above_band_gap_eV": 0.0, "onset_of_direct_absorption_at_10_per_μm_eV": 1.95, "direct_absorption_at_589_nm_per_μm": 45, "efficiency_of_an_ideal_solar_cell_0.5_μm_thick_by_direct_absorption_percent": 24.1}, "ground_state": {"method": "r²SCAN+U", "program": "dft", "energy_above_hull_meV_per_atom": 0, "magnetic_order": "antiferromagnetic"}, "notes_on_the_results": {"notes": ["Every transition is moved up by 1.28 eV, which makes the least direct gap 1.93 eV, as in HSE06. That is also its band gap, to within 0.02 eV.", "The transition across r²SCAN+U's least direct gap, at the zone-boundary point k = (0.5, 0, 0), is weak: its Kane energy 2|p|²/m is 0.23 eV, as a mean over polarisations. No transition at that point up to 3.0 eV higher has a mean Kane energy of 1 eV. But absorption is strong just above that gap, so the transition across the least direct gap doesn't describe the edge.", "Some polarisation reaches 1 per μm at 1.93 eV, and at 2.03 eV all of them do, a spread of 0.10 eV. The first polarisation lies nearly perpendicular to the bc plane and the last at 5° from c, 87° apart.", "Up to 9 eV, the mean ε₂, smoothed by 0.1 eV, has 8 peaks, of which the lowest in energy and the most prominent are 10 at 2.1 eV, 3.2 at 3.5 eV, 1.8 at 5.6 eV and 2.2 at 8.3 eV.", "Light of 589 nm lies above the direct gap, so the index there is the real part of a complex one, which we haven't tested and which can change fast with the wavelength. The mean index doesn't rise from 656 nm to 486, where it is 3.16 and 0.95, so it has no Abbe number.", "The mean indices, the absorption, its onsets and the efficiency are from n and k averaged over the three principal polarisations, whose permittivities are the eigenvalues of the complex tensor. The electronic permittivity is the mean of those eigenvalues in the static limit, and so needn't be the mean index squared. At 589 nm the three polarisations have indices of 2.42, 3.64 and 4.06, and coefficients 4πk/λ of 4.7, 53 and 78 per μm. The onsets that are given for single polarisations are for linear ones, which needn't be these. Where the polarisations differ much, a real film or powder can be far from their mean, depending on its grains' size and orientation.", "Sunlight (AM1.5G) offers 16.4 mA/cm² above the band gap of 1.92 eV, of which a film 500 nm thick on a mirror, with no reflection at its front, absorbs 16.1. With only the radiative loss of a perfect absorber with that gap, a film's efficiency would be 24.1%. That is as uncertain as the absorption near the edge.", "The shift exceeds the gap that it corrects, so the strength of the absorption near the edge is uncertain. Where that absorption is strong, the index is uncertain too, even at long wavelengths. In a magnet one shift for all transitions is crude, and those within an ion's own shell, which colour many such crystals, are missing.", "The remaining notes are on the crystal's structure and ground state.", "The crystal's relaxation began in space group P-1 with 12 atoms in the primitive cell, and ended within 0.03 Å of the higher symmetry of space group P2_1/c."]}, "run_times": {"this_property": ["HSE06 single point with band energies (12 atoms, 48 k-points, bands at 7 k-points, spin-polarised): 49 s on 16 vCPUs (AMD EPYC).", "r²SCAN+U single point with independent-particle optics (12 atoms, 250 k-points, 109 bands, k·p interpolation between the k-points, spin-polarised): 55 s on 16 vCPUs (AMD EPYC).", "r²SCAN+U single point with independent-particle optics (12 atoms, 250 k-points, 1 k-point for the optics, 26 empty bands, spin-polarised): 46 s on 16 vCPUs (AMD EPYC).", "Together these used 40 vCPU-minutes."]}}